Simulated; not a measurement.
{"subject": "Diffusion of Zn along the Σ3 (112)[1-10] symmetric tilt boundary of Ir (fcc)", "series": ["Solutes and the host's own atoms diffusing along the Σ3 (112)[1-10] symmetric tilt boundary of Ir (fcc), in which the moving element changes", "Diffusion of Zn along grain boundaries of Ir (fcc), in which the boundary changes", "Diffusion of Zn along the Σ3 (112)[1-10] symmetric tilt boundary of metals, in which the host changes"], "method": "Plane-wave PAW r²SCAN, at a cutoff of 570 eV, with no spin–orbit coupling, zero-point energy, tunnelling or entropy. The periodic cell has 128 sites and one defect, 8.6 Å from its images. Its size is fixed, as are the atoms at its second boundary, 12.8 Å away. The perfect crystal's cell has 108 sites, and meshes that are about as dense. A learned potential proposed the defect's forms and the hops between them, some of several atoms at once, within about 4.5 Å of the boundary. An optimiser of ours then relaxed on r²SCAN's forces the forms that might be lowest, and the forms and saddles of the lowest routes, aiming at 0.03 eV/Å, on 5 k-points and with a Gaussian smearing of 0.25 eV. Those runs had no spin. It passed by those of the host's hops that the potential, corrected by the case's DFT results, put about 0.3 eV or more under their route's top. Hops in which atoms pass from site to site in a ring round the cell were left out. Each relaxed hop was traced from end to end, in steps that move no atom by more than about 1 Å, so a short one may have no points but its ends and its top. No frequencies were calculated. Each energy is a single point on 31 k-points, with a search for lower electronic states, extrapolated from a smearing of 0.15 eV. There the program solves a few k-points and interpolates to the rest, and the search's trials take a coarser mesh. The other methods are such single points on r²SCAN's deciding structures, on 31 k-points, scaled to their own volume of Ir: PBEsol (330 eV, lengths × 0.9959) and RPBE (330 eV, lengths × 1.011). Lengths, charges and moments are r²SCAN's. A route is a chain of hops that carries Zn on without end, at least partly along the named direction, and its migration barrier is its highest point over that defect's lowest form. A guest and its vacancy or extra atom travel together, within about half the cell's width, so routes on which they part are left out. Each activation energy counts from the lowest state in its own cell, so where the boundary binds the mover it can have a higher one than the crystal and still carry more. An activation energy adds the cost of forming that defect from the lowest state of Zn in the same cell, with the host's atoms taken from or given to the perfect crystal.", "known_errors": "In random cases without a gap, a second search, twice as hard and on another potential, changed the easiest direction's value by 0.03 eV on average (2% of the mean value), and by over 0.1 eV in 4 of 32, and the other direction's by 0.02 eV on average (1% of the mean value), and by over 0.1 eV in 3 of 32. In tests, mostly of metals' grain boundaries, a new search in a cell of about twice the area changed the easiest direction's value by 0.15 eV on average (8% of the mean value), and by over 0.1 eV in 7 of 12, and the other direction's by 0.13 eV on average (6% of the mean value), and by over 0.1 eV in 3 of 11. One ordered boundary or interface at 0 K isn't a real one, which is more disordered and has many routes.", "lab_check": "This sort missed its lab check, of activation energies in metals. Differences between guests in one metal were off by 0.41 eV, or 148% of their measured size. Differences between metals' self-diffusion were off by 0.50 eV, or 54% of their measured size. Most guests' measurements are of the triple product, which includes segregation, and were compared with the route's top over the guest in the perfect crystal. The median of three of our higher-energy boundaries stood for a polycrystal. Each was taken in its easiest direction, though a real polycrystal needs the harder ones too.", "clean_boundary": {"method": "r²SCAN", "crystal": "fcc", "sigma": 3, "disorientation_deg": 60.0, "energy_J_m2": 0.97, "excess_volume_A": 0.23, "work_of_separation_J_m2": 4.98, "roomiest_hole_radius_A": 2.07, "roomiest_hole_radius_in_the_bulk_A": 1.92, "repeat_in_coincidence_cells": 1, "found_by": "A search of 2,336 trials on interatomic potentials, ranked by the learned PET-MAD, varied the grains' slide, the boundary's number of atoms and its repeat, at the crystal's composition. r²SCAN relaxed the lowest candidates, and this is the lowest of those that ended soundly, or the simplest that ties with it."}, "in_the_perfect_crystal": [{"defect": "Zn on a site", "searched": {"PET-MAD": {"starts": 5, "forms": 1}, "r²SCAN": {"forms": 1}}, "forms": [{"form": "A", "Zn": {"neighbours_A": {"Ir": [2.72, 2.72, 2.72, 2.72, 2.72, 2.72, 2.72, 2.72, 2.72, 2.72, 2.72, 2.72]}, "next_atom_beyond_those_A": 3.83, "Voronoi_volume_A3": 14.3, "from_the_nearest_Ir_site_A": 0.0, "Bader_charge_e": 0.7}, "over_the_lowest_form_eV": {"r²SCAN": 0.0}}], "lowest_form_over_the_lowest_state_of_Zn_here_eV": {"r²SCAN": 0.0, "PBEsol": 0.0, "RPBE": 0.0}}, {"defect": "Zn in place of Ir, with one Ir vacancy", "searched": {"PET-MAD": {"starts": 20, "forms": 5, "paths": 12}, "r²SCAN": {"forms": 4, "paths": 2, "further_tops_looked_at": 1}}, "forms": [{"form": "A", "Zn": {"neighbours_A": {"Ir": [2.71, 2.71, 2.71, 2.71, 2.72, 2.72, 2.73, 2.74, 2.74, 2.74, 2.75, 2.78]}, "next_atom_beyond_those_A": 3.8, "Voronoi_volume_A3": 14.4, "from_the_nearest_Ir_site_A": 0.03, "Bader_charge_e": 0.71}, "emptiest_Ir_site_before_it_was_emptied": {"neighbours_A": {"Ir": [2.72, 2.72, 2.72, 2.72, 2.72, 2.72, 2.72, 2.72, 2.72, 2.72, 2.72, 2.72]}, "next_atom_beyond_those_A": 3.84, "Voronoi_volume_A3": 14.2}, "nearest_atom_to_that_site_now_A": 2.65, "Zn_to_that_A": 5.4, "over_the_lowest_form_eV": {"r²SCAN": 0.0}}, {"form": "B", "Zn": {"neighbours_A": {"Ir": [2.66, 2.66, 2.66, 2.66, 2.71, 2.71, 2.79, 2.79, 2.79, 2.79, 2.85]}, "next_atom_beyond_those_A": 3.7, "Voronoi_volume_A3": 15.7, "from_the_nearest_Ir_site_A": 0.14, "Bader_charge_e": 0.67}, "emptiest_Ir_site_before_it_was_emptied": {"neighbours_A": {"Ir": [2.72, 2.72, 2.72, 2.72, 2.72, 2.72, 2.72, 2.72, 2.72, 2.72, 2.72, 2.72]}, "next_atom_beyond_those_A": 3.84, "Voronoi_volume_A3": 14.2}, "nearest_atom_to_that_site_now_A": 2.58, "Zn_to_that_A": 2.58, "over_the_lowest_form_eV": {"r²SCAN": 0.04}}, {"form": "C", "Zn": {"neighbours_A": {"Ir": [2.71, 2.71, 2.72, 2.72, 2.72, 2.72, 2.73, 2.73, 2.73, 2.73, 2.74, 2.74]}, "next_atom_beyond_those_A": 3.83, "Voronoi_volume_A3": 14.3, "from_the_nearest_Ir_site_A": 0.01, "Bader_charge_e": 0.69}, "emptiest_Ir_site_before_it_was_emptied": {"neighbours_A": {"Ir": [2.72, 2.72, 2.72, 2.72, 2.72, 2.72, 2.72, 2.72, 2.72, 2.72, 2.72, 2.72]}, "next_atom_beyond_those_A": 3.84, "Voronoi_volume_A3": 14.2}, "nearest_atom_to_that_site_now_A": 2.67, "Zn_to_that_A": 4.71, "over_the_lowest_form_eV": {"r²SCAN": 0.06}}], "lowest_form_over_the_lowest_state_of_Zn_here_eV": {"r²SCAN": 1.63, "PBEsol": 1.88, "RPBE": 1.54}, "main_hops": [{"hop": 1, "between_forms": ["B", "B"], "atoms_that_move_A": [["Zn", 2.44]], "Zn_at_the_top": {"neighbours_A": {"Ir": [2.44, 2.44, 2.44, 2.44]}, "next_atom_beyond_those_A": 2.99, "Voronoi_volume_A3": 17.7, "Bader_charge_e": 0.65}, "top_over_its_two_ends_eV": {"r²SCAN": [0.55, 0.55]}, "top_over_the_lowest_form_eV": {"r²SCAN": 0.59}}, {"hop": 2, "between_forms": ["B", "B"], "atoms_that_move_A": [["Ir", 2.71]], "Ir_at_the_top": {"neighbours_A": {"Ir": [2.46, 2.5, 2.52, 2.84, 2.84, 3.0, 3.01], "Zn": [2.46]}, "next_atom_beyond_those_A": 3.54, "Voronoi_volume_A3": 17.8, "Bader_charge_e": -0.02}, "top_over_its_two_ends_eV": {"r²SCAN": [2.43, 2.43]}, "top_over_the_lowest_form_eV": {"r²SCAN": 2.48}}], "lowest_route_in_any_direction": {"hops_in_a_repeat": 4, "repeat_A": 2.72, "highest_hop": 2, "migration_barrier_eV": {"r²SCAN": 2.48, "PBEsol": 2.56, "RPBE": 2.33}}}, {"defect": "Zn as an interstitial, or on a site beside an interstitial Ir atom", "not_calculated": "The learned potential put this defect's forms, and any routes that it found, over 1 eV above another's."}], "at_the_boundary": [{"defect": "Zn on a site", "searched": {"PET-MAD": {"starts": 22, "forms": 6}, "r²SCAN": {"forms": 5}}, "forms": [{"form": "A", "Zn": {"height_A": 3.7, "neighbours_A": {"Ir": [2.68, 2.68, 2.69, 2.69, 2.69, 2.7, 2.71, 2.75, 2.75, 2.75, 2.76, 2.82]}, "next_atom_beyond_those_A": 3.75, "Voronoi_volume_A3": 14.3, "from_the_nearest_Ir_site_A": 0.01, "Bader_charge_e": 0.69}, "over_the_lowest_form_eV": {"r²SCAN": 0.0}}, {"form": "B", "Zn": {"height_A": 4.37, "neighbours_A": {"Ir": [2.68, 2.68, 2.7, 2.73, 2.73, 2.73, 2.73, 2.75, 2.75, 2.75, 2.75, 2.8]}, "next_atom_beyond_those_A": 3.7, "Voronoi_volume_A3": 14.4, "from_the_nearest_Ir_site_A": 0.02, "Bader_charge_e": 0.7}, "over_the_lowest_form_eV": {"r²SCAN": 0.03}}, {"form": "C", "Zn": {"height_A": 1.92, "neighbours_A": {"Ir": [2.65, 2.71, 2.71, 2.72, 2.72, 2.74, 2.74, 2.75, 2.83, 2.83, 2.89]}, "next_atom_beyond_those_A": 3.69, "Voronoi_volume_A3": 15.7, "from_the_nearest_Ir_site_A": 0.11, "Bader_charge_e": 0.66}, "over_the_lowest_form_eV": {"r²SCAN": 0.07}}], "lowest_form_over_the_lowest_state_of_Zn_here_eV": {"r²SCAN": 0.0, "PBEsol": 0.0, "RPBE": 0.0}}, {"defect": "Zn in place of Ir, with one Ir vacancy", "searched": {"PET-MAD": {"starts": 148, "forms": 142, "paths": 637}, "r²SCAN": {"forms": 18, "paths": 8, "further_tops_looked_at": 8}}, "forms": [{"form": "A", "Zn": {"height_A": 0.61, "neighbours_A": {"Ir": [2.6, 2.6, 2.64, 2.64, 2.74, 2.74, 2.75, 2.75, 2.93]}, "next_atom_beyond_those_A": 3.46, "Voronoi_volume_A3": 17.6, "from_the_nearest_Ir_site_A": 0.12, "Bader_charge_e": 0.65}, "emptiest_Ir_site_before_it_was_emptied": {"height_A": 2.01, "neighbours_A": {"Ir": [2.69, 2.69, 2.69, 2.72, 2.72, 2.72, 2.72, 2.74, 2.74, 2.77, 2.8]}, "next_atom_beyond_those_A": 3.81, "Voronoi_volume_A3": 15.3}, "nearest_atom_to_that_site_now_A": 2.57, "Zn_to_that_A": 2.57, "over_the_lowest_form_eV": {"r²SCAN": 0.0}}, {"form": "B", "Zn": {"height_A": 0.98, "neighbours_A": {"Ir": [2.58, 2.58, 2.65, 2.67, 2.67, 3.03, 3.03, 3.08, 3.08]}, "next_atom_beyond_those_A": 3.54, "Voronoi_volume_A3": 18.9, "from_the_nearest_Ir_site_A": 1.29, "Bader_charge_e": 0.68}, "emptiest_Ir_site_before_it_was_emptied": {"height_A": 2.01, "neighbours_A": {"Ir": [2.69, 2.69, 2.69, 2.72, 2.72, 2.72, 2.72, 2.74, 2.74, 2.77, 2.8]}, "next_atom_beyond_those_A": 3.81, "Voronoi_volume_A3": 15.3}, "nearest_atom_to_that_site_now_A": 1.47, "Zn_to_that_A": 1.47, "over_the_lowest_form_eV": {"r²SCAN": 0.01}}, {"form": "C", "Zn": {"height_A": 4.39, "neighbours_A": {"Ir": [2.68, 2.68, 2.72, 2.72, 2.72, 2.72, 2.73, 2.73, 2.74, 2.75, 2.76, 2.79]}, "next_atom_beyond_those_A": 3.72, "Voronoi_volume_A3": 14.4, "from_the_nearest_Ir_site_A": 0.01, "Bader_charge_e": 0.69}, "emptiest_Ir_site_before_it_was_emptied": {"height_A": 3.7, "neighbours_A": {"Ir": [2.69, 2.69, 2.69, 2.69, 2.7, 2.7, 2.7, 2.72, 2.72, 2.75, 2.75, 2.8]}, "next_atom_beyond_those_A": 3.77, "Voronoi_volume_A3": 14.2}, "nearest_atom_to_that_site_now_A": 2.62, "Zn_to_that_A": 4.69, "over_the_lowest_form_eV": {"r²SCAN": 0.05}}, {"form": "D", "Zn": {"height_A": 1.92, "neighbours_A": {"Ir": [2.66, 2.67, 2.7, 2.71, 2.76, 2.77, 2.79, 2.81, 2.84, 2.85]}, "next_atom_beyond_those_A": 3.66, "Voronoi_volume_A3": 16.8, "from_the_nearest_Ir_site_A": 0.12, "Bader_charge_e": 0.63}, "emptiest_Ir_site_before_it_was_emptied": {"height_A": 1.37, "neighbours_A": {"Ir": [2.62, 2.62, 2.67, 2.69, 2.69, 2.69, 2.69, 2.69, 2.69, 2.72, 2.72]}, "next_atom_beyond_those_A": 3.75, "Voronoi_volume_A3": 14.3}, "nearest_atom_to_that_site_now_A": 2.53, "Zn_to_that_A": 2.61, "over_the_lowest_form_eV": {"r²SCAN": 0.38}}, {"form": "E", "Zn": {"height_A": 1.9, "neighbours_A": {"Ir": [2.66, 2.7, 2.7, 2.7, 2.7, 2.73, 2.74, 2.75, 2.83, 2.83, 2.89]}, "next_atom_beyond_those_A": 3.69, "Voronoi_volume_A3": 15.5, "from_the_nearest_Ir_site_A": 0.11, "Bader_charge_e": 0.65}, "emptiest_Ir_site_before_it_was_emptied": {"height_A": 1.37, "neighbours_A": {"Ir": [2.62, 2.62, 2.67, 2.69, 2.69, 2.69, 2.69, 2.69, 2.69, 2.72, 2.72]}, "next_atom_beyond_those_A": 3.75, "Voronoi_volume_A3": 14.3}, "nearest_atom_to_that_site_now_A": 2.54, "Zn_to_that_A": 3.7, "over_the_lowest_form_eV": {"r²SCAN": 0.44}}, {"form": "F", "Zn": {"height_A": 1.94, "neighbours_A": {"Ir": [2.66, 2.71, 2.72, 2.73, 2.74, 2.74, 2.74, 2.75, 2.81, 2.81, 2.88]}, "next_atom_beyond_those_A": 3.71, "Voronoi_volume_A3": 15.7, "from_the_nearest_Ir_site_A": 0.08, "Bader_charge_e": 0.65}, "emptiest_Ir_site_before_it_was_emptied": {"height_A": 0.54, "neighbours_A": {"Ir": [2.62, 2.62, 2.67, 2.67, 2.69, 2.69, 2.69, 2.72, 2.72, 2.77]}, "next_atom_beyond_those_A": 3.5, "Voronoi_volume_A3": 15.2}, "nearest_atom_to_that_site_now_A": 2.55, "Zn_to_that_A": 4.66, "over_the_lowest_form_eV": {"r²SCAN": 0.5}}, {"form": "G", "Zn": {"height_A": 0.54, "neighbours_A": {"Ir": [2.61, 2.61, 2.67, 2.68, 2.7, 2.71, 2.75, 2.75, 2.77, 2.83]}, "next_atom_beyond_those_A": 3.47, "Voronoi_volume_A3": 15.5, "from_the_nearest_Ir_site_A": 0.02, "Bader_charge_e": 0.65}, "emptiest_Ir_site_before_it_was_emptied": {"height_A": 2.01, "neighbours_A": {"Ir": [2.69, 2.69, 2.69, 2.72, 2.72, 2.72, 2.72, 2.74, 2.74, 2.77, 2.8]}, "next_atom_beyond_those_A": 3.81, "Voronoi_volume_A3": 15.3}, "nearest_atom_to_that_site_now_A": 2.66, "Zn_to_that_A": 3.84, "over_the_lowest_form_eV": {"r²SCAN": 0.52}}, {"form": "H", "Zn": {"height_A": 1.32, "neighbours_A": {"Ir": [2.6, 2.61, 2.64, 2.68, 2.7, 2.7, 2.71, 2.73, 2.74, 2.74, 2.76]}, "next_atom_beyond_those_A": 3.76, "Voronoi_volume_A3": 14.5, "from_the_nearest_Ir_site_A": 0.06, "Bader_charge_e": 0.64}, "emptiest_Ir_site_before_it_was_emptied": {"height_A": 2.01, "neighbours_A": {"Ir": [2.69, 2.69, 2.69, 2.72, 2.72, 2.72, 2.72, 2.74, 2.74, 2.77, 2.8]}, "next_atom_beyond_those_A": 3.81, "Voronoi_volume_A3": 15.3}, "nearest_atom_to_that_site_now_A": 2.66, "Zn_to_that_A": 3.75, "over_the_lowest_form_eV": {"r²SCAN": 0.55}}, {"form": "I", "Zn": {"height_A": 0.54, "neighbours_A": {"Ir": [2.58, 2.62, 2.64, 2.65, 2.7, 2.71, 2.75, 2.8, 2.81]}, "next_atom_beyond_those_A": 3.45, "Voronoi_volume_A3": 16.7, "from_the_nearest_Ir_site_A": 0.07, "Bader_charge_e": 0.61}, "emptiest_Ir_site_before_it_was_emptied": {"height_A": 0.54, "neighbours_A": {"Ir": [2.62, 2.62, 2.67, 2.67, 2.69, 2.69, 2.69, 2.72, 2.72, 2.77]}, "next_atom_beyond_those_A": 3.5, "Voronoi_volume_A3": 15.2}, "nearest_atom_to_that_site_now_A": 2.55, "Zn_to_that_A": 2.65, "over_the_lowest_form_eV": {"r²SCAN": 0.58}}, {"form": "J", "Zn": {"height_A": 0.54, "neighbours_A": {"Ir": [2.62, 2.62, 2.63, 2.67, 2.68, 2.68, 2.68, 2.78, 2.78, 2.84]}, "next_atom_beyond_those_A": 3.37, "Voronoi_volume_A3": 15.6, "from_the_nearest_Ir_site_A": 0.13, "Bader_charge_e": 0.67}, "emptiest_Ir_site_before_it_was_emptied": {"height_A": 2.01, "neighbours_A": {"Ir": [2.69, 2.69, 2.69, 2.72, 2.72, 2.72, 2.72, 2.74, 2.74, 2.77, 2.8]}, "next_atom_beyond_those_A": 3.81, "Voronoi_volume_A3": 15.3}, "nearest_atom_to_that_site_now_A": 1.53, "Zn_to_that_A": 3.95, "host_atoms_well_off_their_sites": 1, "over_the_lowest_form_eV": {"r²SCAN": 1.11}}], "lowest_form_over_the_lowest_state_of_Zn_here_eV": {"r²SCAN": 1.4, "PBEsol": 1.58, "RPBE": 1.22}, "main_hops": [{"hop": 1, "between_forms": ["I", "I"], "atoms_that_move_A": [["Zn", 2.59]], "Zn_at_the_top": {"height_A": 0.48, "neighbours_A": {"Ir": [2.33, 2.43, 2.44]}, "next_atom_beyond_those_A": 3.05, "Voronoi_volume_A3": 19.4, "Bader_charge_e": 0.62}, "top_over_its_two_ends_eV": {"r²SCAN": [0.82, 0.82]}, "top_over_the_lowest_form_eV": {"r²SCAN": 1.39}}, {"hop": 2, "between_forms": ["J", "G"], "atoms_that_move_A": [["Ir", 1.56]], "Ir_at_the_top": {"height_A": 1.6, "neighbours_A": {"Ir": [2.54, 2.59, 2.68, 2.78, 2.97, 3.06, 3.06, 3.18], "Zn": [2.65]}, "next_atom_beyond_those_A": 3.23, "Voronoi_volume_A3": 18.6, "Bader_charge_e": -0.03}, "top_over_its_two_ends_eV": {"r²SCAN": [0.43, 1.01]}, "top_over_the_lowest_form_eV": {"r²SCAN": 1.54}}, {"hop": 3, "between_forms": ["E", "H"], "atoms_that_move_A": [["Zn", 3.64]], "Zn_at_the_top": {"height_A": 0.27, "neighbours_A": {"Ir": [2.38, 2.38, 2.51, 2.52, 2.52]}, "next_atom_beyond_those_A": 2.89, "Voronoi_volume_A3": 17.8, "Bader_charge_e": 0.61}, "top_over_its_two_ends_eV": {"r²SCAN": [1.19, 1.08]}, "top_over_the_lowest_form_eV": {"r²SCAN": 1.63}}, {"hop": 4, "between_forms": ["E", "one that isn't listed"], "atoms_that_move_A": [["Ir", 2.59]], "Ir_at_the_top": {"height_A": 0.56, "neighbours_A": {"Ir": [2.46, 2.53, 2.63, 2.68, 2.69, 2.94], "Zn": [2.67]}, "next_atom_beyond_those_A": 3.16, "Voronoi_volume_A3": 17.5, "Bader_charge_e": -0.01}, "top_over_the_lowest_form_eV": {"r²SCAN": 1.68}}, {"hop": 5, "between_forms": ["F", "D"], "atoms_that_move_A": [["Ir", 2.55]], "Ir_at_the_top": {"height_A": 0.64, "neighbours_A": {"Ir": [2.47, 2.52, 2.61, 2.66, 2.7, 2.82, 3.07]}, "next_atom_beyond_those_A": 3.16, "Voronoi_volume_A3": 17.8, "Bader_charge_e": 0.04}, "top_over_its_two_ends_eV": {"r²SCAN": [1.25, 1.37]}, "top_over_the_lowest_form_eV": {"r²SCAN": 1.75}}], "lowest_route_along_[1-10]": {"hops_in_a_repeat": 7, "repeat_A": {"[1-10]": 2.72, "[11-1]": 0.0}, "highest_hop": 2, "migration_barrier_eV": {"r²SCAN": 1.54, "PBEsol": 1.57, "RPBE": 1.45}}, "lowest_route_along_[11-1]": {"hops_in_a_repeat": 16, "repeat_A": {"[1-10]": 0.0, "[11-1]": 6.66}, "highest_hop": 5, "migration_barrier_eV": {"r²SCAN": 1.75, "PBEsol": 1.71, "RPBE": 1.58}}}, {"defect": "Zn as an interstitial, or on a site beside an interstitial Ir atom", "searched": {"PET-MAD": {"starts": 145, "forms": 41, "paths": 1419}, "r²SCAN": {"forms": 8, "paths": 7, "further_tops_looked_at": 11}}, "forms": [{"form": "A", "Zn": {"height_A": 0.5, "neighbours_A": {"Ir": [2.29, 2.32, 2.33, 2.42, 2.42, 2.47, 2.47, 2.7]}, "next_atom_beyond_those_A": 3.03, "Voronoi_volume_A3": 11.8, "from_the_nearest_Ir_site_A": 2.02, "Bader_charge_e": 0.48}, "over_the_lowest_form_eV": {"r²SCAN": 0.0}}, {"form": "B", "Zn": {"height_A": 0.32, "neighbours_A": {"Ir": [2.51, 2.54, 2.61, 2.62, 2.63, 2.68, 2.78, 2.9, 2.91, 2.92, 3.08]}, "next_atom_beyond_those_A": 3.37, "Voronoi_volume_A3": 15.3, "from_the_nearest_Ir_site_A": 0.43, "Bader_charge_e": 0.65}, "Ir_atom_farthest_off_a_site": {"height_A": 0.64, "neighbours_A": {"Ir": [2.34, 2.39, 2.4, 2.52, 2.53, 2.59, 2.72, 2.79], "Zn": [2.54]}, "next_atom_beyond_those_A": 3.36, "Voronoi_volume_A3": 12.8, "from_the_nearest_Ir_site_A": 1.92}, "Zn_to_that_A": 2.54, "host_atoms_well_off_their_sites": 1, "over_the_lowest_form_eV": {"r²SCAN": 1.22}}, {"form": "C", "Zn": {"height_A": 0.39, "neighbours_A": {"Ir": [2.51, 2.57, 2.59, 2.61, 2.67, 2.72, 2.73, 2.76, 2.8, 3.03, 3.27]}, "next_atom_beyond_those_A": 3.6, "Voronoi_volume_A3": 15.2, "from_the_nearest_Ir_site_A": 0.26, "Bader_charge_e": 0.65}, "Ir_atom_farthest_off_a_site": {"height_A": 0.2, "neighbours_A": {"Ir": [2.36, 2.42, 2.43, 2.46, 2.57, 2.58, 2.59, 2.8]}, "next_atom_beyond_those_A": 3.03, "Voronoi_volume_A3": 13.4, "from_the_nearest_Ir_site_A": 1.72}, "Zn_to_that_A": 4.03, "host_atoms_well_off_their_sites": 1, "over_the_lowest_form_eV": {"r²SCAN": 1.27}}, {"form": "D", "Zn": {"height_A": 0.53, "neighbours_A": {"Ir": [2.63, 2.65, 2.71, 2.73, 2.73, 2.75, 2.77, 2.77, 2.78, 2.93, 3.14]}, "next_atom_beyond_those_A": 3.45, "Voronoi_volume_A3": 16.0, "from_the_nearest_Ir_site_A": 0.02, "Bader_charge_e": 0.67}, "Ir_atom_farthest_off_a_site": {"height_A": 0.26, "neighbours_A": {"Ir": [2.35, 2.42, 2.43, 2.46, 2.48, 2.58, 2.64, 2.64]}, "next_atom_beyond_those_A": 3.33, "Voronoi_volume_A3": 13.2, "from_the_nearest_Ir_site_A": 1.93}, "Zn_to_that_A": 4.63, "host_atoms_well_off_their_sites": 1, "over_the_lowest_form_eV": {"r²SCAN": 1.3}}], "lowest_form_over_the_lowest_state_of_Zn_here_eV": {"r²SCAN": 2.65, "PBEsol": 2.65, "RPBE": 2.55}, "main_hops": [{"hop": 1, "between_forms": ["A", "A"], "atoms_that_move_A": [["Zn", 2.73]], "Zn_at_the_top": {"height_A": 0.22, "neighbours_A": {"Ir": [2.24, 2.3, 2.34, 2.39, 2.39]}, "next_atom_beyond_those_A": 3.12, "Voronoi_volume_A3": 14.0, "Bader_charge_e": 0.55}, "top_over_its_two_ends_eV": {"r²SCAN": [1.23, 1.23]}, "top_over_the_lowest_form_eV": {"r²SCAN": 1.23}}, {"hop": 2, "between_forms": ["A", "B"], "atoms_that_move_A": [["Ir", 1.99], ["Zn", 1.84]], "Zn_at_the_top": {"height_A": 0.12, "neighbours_A": {"Ir": [2.39, 2.39, 2.44, 2.56, 2.59, 2.64, 2.71]}, "next_atom_beyond_those_A": 3.0, "Voronoi_volume_A3": 14.5, "Bader_charge_e": 0.62}, "top_over_its_two_ends_eV": {"r²SCAN": [1.38, 0.16]}, "top_over_the_lowest_form_eV": {"r²SCAN": 1.38}}, {"hop": 3, "between_forms": ["D", "one that isn't listed"], "atoms_that_move_A": [["Ir", 2.26], ["Ir", 2.05]], "Ir_at_the_top": {"height_A": 0.62, "neighbours_A": {"Ir": [2.3, 2.4, 2.44, 2.54, 2.54, 2.57, 2.73, 2.89]}, "next_atom_beyond_those_A": 2.96, "Voronoi_volume_A3": 13.6, "Bader_charge_e": -0.02}, "top_over_the_lowest_form_eV": {"r²SCAN": 2.25}}, {"hop": 4, "between_forms": ["D", "C"], "atoms_that_move_A": [["Ir", 2.02], ["Ir", 1.85]], "Ir_at_the_top": {"height_A": 0.69, "neighbours_A": {"Ir": [2.38, 2.38, 2.4, 2.48, 2.58, 2.59, 2.76]}, "next_atom_beyond_those_A": 3.11, "Voronoi_volume_A3": 14.1, "Bader_charge_e": 0.01}, "top_over_its_two_ends_eV": {"r²SCAN": [0.98, 1.0]}, "top_over_the_lowest_form_eV": {"r²SCAN": 2.28}}], "lowest_route_along_[1-10]": {"hops_in_a_repeat": 1, "repeat_A": {"[1-10]": 2.72, "[11-1]": 0.0}, "highest_hop": 1, "migration_barrier_eV": {"r²SCAN": 1.23, "PBEsol": 1.24, "RPBE": 1.06}}, "lowest_route_along_[11-1]": {"hops_in_a_repeat": 12, "repeat_A": {"[1-10]": 5.44, "[11-1]": 6.66}, "highest_hop": 4, "migration_barrier_eV": {"r²SCAN": 2.28, "PBEsol": 2.49, "RPBE": 1.89}}}], "result": {"in the perfect crystal": {"carried_in_r²SCAN_by": "Zn in place of Ir, with one Ir vacancy", "activation_energy_eV": {"r²SCAN": 4.11, "PBEsol": 4.43, "RPBE": 3.88}}, "along [1-10]": {"carried_in_r²SCAN_by": "Zn in place of Ir, with one Ir vacancy", "activation_energy_eV": {"r²SCAN": 2.94, "PBEsol": 3.15, "RPBE": 2.68}}, "along [11-1]": {"carried_in_r²SCAN_by": "Zn in place of Ir, with one Ir vacancy", "activation_energy_eV": {"r²SCAN": 3.14, "PBEsol": 3.29, "RPBE": 2.8}}, "segregation_energy_eV_negative_if_bound": {"r²SCAN": -0.16, "PBEsol": -0.15, "RPBE": -0.14}, "easiest_top_over_the_lowest_state_in_the_perfect_crystal_eV": {"r²SCAN": 2.78, "PBEsol": 3.0, "RPBE": 2.54}, "easiest_direction_less_the_perfect_crystal_eV": {"r²SCAN": -1.17, "PBEsol": -1.29, "RPBE": -1.2}, "agreement": "The methods agree on the sign. In r²SCAN, PBEsol and RPBE the activation energy is lower along the boundary. They span 0.12 eV, or 9% of the largest.", "with_the_segregation_energy_counted": {"about": "That difference plus the segregation energy is the change in the activation energy of the flux of Zn, while it's dilute and in equilibrium with the perfect crystal. A strongly bound one soon fills its sites, and then gains less.", "easiest_direction_less_the_perfect_crystal_eV": {"r²SCAN": -1.33, "PBEsol": -1.43, "RPBE": -1.34}, "agreement": "The methods agree on the sign. In r²SCAN, PBEsol and RPBE that flux has a lower activation energy along the boundary. They span 0.10 eV, or 7% of the largest."}, "log10_rates": {"about": "The common logarithm of (kT/h) exp(−E/kT), per second, with that activation energy as E. The prefactor is assumed, and entropies and correlation are left out, so it may be off by a few powers of ten.", "at_100_C": {"easiest direction": {"r²SCAN": -26.8, "PBEsol": -29.7, "RPBE": -23.3, "spread": 6.4}, "perfect crystal": {"r²SCAN": -42.6, "PBEsol": -46.9, "RPBE": -39.5, "spread": 7.4}}, "at_400_C": {"easiest direction": {"r²SCAN": -8.9, "PBEsol": -10.4, "RPBE": -6.9, "spread": 3.5}, "perfect crystal": {"r²SCAN": -17.6, "PBEsol": -20.0, "RPBE": -15.9, "spread": 4.1}}}}, "structures": {"of": "Zn in place of Ir, with one Ir vacancy, at the boundary, relaxed in r²SCAN", "cell_A": [[5.4376, 6.6597, 0.0], [-5.4376, 6.6597, 0.0], [0.0, 0.0, 25.5687]], "boundary_at_z_A": 12.78, "symbols": "Ir Ir Ir Ir Ir Ir Ir Ir Ir Ir Ir Ir Ir Ir Ir Ir Ir Ir Ir Ir Ir Ir Ir Ir Ir Ir Ir Ir Ir Ir Ir Ir Ir Ir Ir Ir Ir Ir Ir Ir Ir Ir Ir Ir Ir Ir Ir Ir Ir Ir Ir Ir Ir Ir Ir Ir Ir Ir Ir Ir Ir Ir Ir Ir Ir Ir Ir Ir Ir Ir Ir Ir Ir Ir Ir Ir Ir Ir Ir Ir Ir Ir Ir Ir Ir Ir Ir Ir Ir Ir Ir Ir Ir Ir Ir Ir Ir Ir Ir Ir Ir Ir Ir Ir Ir Ir Ir Ir Ir Ir Ir Ir Ir Ir Ir Ir Ir Ir Ir Ir Ir Ir Ir Ir Ir Ir Zn", "lowest_form_A": [[-0.68, 8.27, 0.54], [-2.04, 12.76, 1.37], [-2.04, 9.43, 24.2], [-0.68, 11.6, 25.03], [2.04, 1.61, 0.54], [0.68, 6.1, 1.37], [0.68, 2.77, 24.2], [2.04, 4.94, 25.03], [2.04, 8.27, 0.54], [0.68, 12.76, 1.37], [0.68, 9.43, 24.2], [2.04, 11.6, 25.03], [4.76, 8.27, 0.54], [3.4, 12.76, 1.37], [3.4, 9.43, 24.2], [4.76, 11.6, 25.03], [-0.68, 10.52, 2.01], [-2.04, 8.32, 2.84], [-0.68, 12.76, 3.71], [-2.04, 10.53, 4.4], [-0.68, 8.32, 5.22], [-2.04, 12.78, 6.05], [-0.68, 10.54, 6.75], [-2.04, 8.31, 7.59], [-0.68, 12.78, 8.39], [-2.04, 10.55, 9.1], [-0.68, 8.31, 9.92], [-2.04, 12.79, 10.78], [-0.69, 10.55, 11.4], [-2.04, 11.69, 13.32], [-0.69, 7.22, 14.12], [-2.04, 9.46, 14.86], [-0.68, 11.65, 15.62], [-2.04, 7.23, 16.44], [-0.68, 9.44, 17.19], [-2.04, 11.65, 18.0], [-0.68, 7.2, 18.81], [-2.04, 9.44, 19.53], [-0.68, 11.66, 20.35], [-2.04, 7.21, 21.17], [-0.68, 9.42, 21.87], [-2.04, 11.65, 22.72], [-0.68, 7.19, 23.55], [2.04, 3.86, 2.01], [0.68, 1.66, 2.84], [2.04, 6.1, 3.71], [0.68, 3.88, 4.39], [2.04, 1.66, 5.22], [0.68, 6.11, 6.03], [2.04, 3.88, 6.76], [0.68, 1.66, 7.57], [2.03, 6.12, 8.39], [0.66, 3.91, 9.09], [2.03, 1.64, 9.92], [0.67, 6.14, 10.76], [2.04, 3.89, 11.41], [0.66, 1.74, 12.22], [0.67, 5.05, 13.31], [2.04, 0.56, 14.12], [0.69, 2.79, 14.77], [2.03, 4.99, 15.62], [0.68, 0.56, 16.47], [2.03, 2.78, 17.19], [0.67, 4.99, 18.0], [2.04, 0.54, 18.81], [0.68, 2.78, 19.53], [2.04, 5.0, 20.35], [0.68, 0.55, 21.16], [2.04, 2.76, 21.87], [0.68, 4.99, 22.72], [2.04, 0.53, 23.55], [2.04, 10.52, 2.01], [0.68, 8.32, 2.84], [2.04, 12.75, 3.7], [0.68, 10.54, 4.39], [2.03, 8.33, 5.22], [0.68, 12.77, 6.03], [2.04, 10.54, 6.74], [0.68, 8.32, 7.57], [2.05, 12.76, 8.41], [0.69, 10.56, 9.09], [2.03, 8.34, 9.93], [0.68, 12.8, 10.76], [2.05, 10.58, 11.4], [0.7, 8.4, 12.22], [0.68, 11.71, 13.31], [2.03, 7.21, 14.14], [0.67, 9.45, 14.77], [2.04, 11.65, 15.62], [0.68, 7.22, 16.47], [2.04, 9.44, 17.18], [0.68, 11.65, 18.0], [2.04, 7.21, 18.8], [0.68, 9.44, 19.53], [2.04, 11.65, 20.35], [0.68, 7.21, 21.16], [2.04, 9.42, 21.87], [0.68, 11.65, 22.72], [2.04, 7.19, 23.55], [4.76, 10.52, 2.01], [3.4, 8.32, 2.84], [4.75, 12.75, 3.7], [3.4, 10.54, 4.4], [4.76, 8.33, 5.22], [3.4, 12.77, 6.04], [4.75, 10.54, 6.74], [3.4, 8.33, 7.57], [4.74, 12.76, 8.41], [3.4, 10.58, 9.09], [4.75, 8.35, 9.93], [4.74, 10.58, 11.4], [3.4, 8.4, 12.23], [3.39, 11.68, 13.32], [4.76, 7.21, 14.14], [3.4, 9.45, 14.8], [4.76, 11.65, 15.62], [3.4, 7.23, 16.46], [4.76, 9.44, 17.18], [3.4, 11.65, 17.99], [4.76, 7.21, 18.8], [3.4, 9.44, 19.53], [4.76, 11.65, 20.35], [3.4, 7.21, 21.16], [4.76, 9.42, 21.87], [3.4, 11.65, 22.72], [4.76, 7.19, 23.55], [-2.04, 8.28, 12.17]], "top_of_the_easiest_route_A": [[-0.68, 8.27, 0.54], [-2.04, 12.76, 1.37], [-2.04, 9.43, 24.2], [-0.68, 11.6, 25.03], [2.04, 1.61, 0.54], [0.68, 6.1, 1.37], [0.68, 2.77, 24.2], [2.04, 4.94, 25.03], [2.04, 8.27, 0.54], [0.68, 12.76, 1.37], [0.68, 9.43, 24.2], [2.04, 11.6, 25.03], [4.76, 8.27, 0.54], [3.4, 12.76, 1.37], [3.4, 9.43, 24.2], [4.76, 11.6, 25.03], [-0.68, 10.52, 2.01], [-2.03, 8.32, 2.84], [-0.67, 12.76, 3.69], [-2.03, 10.54, 4.39], [-0.67, 8.34, 5.22], [-2.03, 12.78, 6.04], [-0.67, 10.56, 6.74], [-2.03, 8.34, 7.57], [-0.67, 12.77, 8.49], [-2.02, 10.58, 9.1], [-0.66, 8.33, 9.93], [-0.67, 10.52, 11.4], [-2.06, 8.39, 12.22], [-2.07, 11.65, 13.35], [-0.7, 7.2, 14.14], [-2.07, 9.41, 14.8], [-0.71, 11.62, 15.64], [-2.06, 7.2, 16.46], [-0.7, 9.42, 17.18], [-2.06, 11.64, 17.99], [-0.69, 7.2, 18.8], [-2.05, 9.43, 19.53], [-0.69, 11.65, 20.34], [-2.05, 7.2, 21.16], [-0.69, 9.42, 21.87], [-2.04, 11.65, 22.72], [-0.68, 7.19, 23.55], [2.04, 3.86, 2.01], [0.69, 1.66, 2.84], [2.05, 6.1, 3.71], [0.68, 3.88, 4.39], [2.04, 1.67, 5.22], [0.69, 6.13, 6.05], [2.06, 3.89, 6.74], [0.69, 1.67, 7.57], [2.07, 6.13, 8.39], [0.71, 3.94, 9.07], [2.04, 1.67, 9.92], [0.71, 6.15, 10.76], [2.04, 3.91, 11.4], [0.66, 1.71, 12.16], [0.67, 5.04, 13.32], [2.01, 0.53, 14.11], [0.65, 2.76, 14.76], [2.02, 4.97, 15.63], [0.65, 0.55, 16.44], [2.02, 2.76, 17.17], [0.66, 4.98, 18.0], [2.02, 0.53, 18.8], [0.67, 2.77, 19.53], [2.03, 4.99, 20.34], [0.67, 0.54, 21.16], [2.03, 2.76, 21.87], [0.68, 4.99, 22.72], [2.04, 0.53, 23.55], [2.04, 10.52, 2.01], [0.68, 8.32, 2.84], [2.04, 12.76, 3.7], [0.68, 10.55, 4.4], [2.05, 8.34, 5.21], [0.69, 12.78, 6.05], [2.04, 10.55, 6.75], [0.69, 8.34, 7.58], [2.03, 12.78, 8.41], [0.69, 10.58, 9.09], [2.08, 8.29, 9.97], [-1.31, 13.03, 11.18], [2.01, 10.62, 11.38], [0.64, 8.38, 12.22], [0.64, 11.68, 13.3], [2.01, 7.21, 14.14], [0.66, 9.44, 14.77], [2.01, 11.64, 15.61], [0.66, 7.21, 16.46], [2.02, 9.43, 17.19], [0.66, 11.64, 18.0], [2.03, 7.2, 18.8], [0.67, 9.43, 19.53], [2.03, 11.65, 20.35], [0.67, 7.2, 21.16], [2.03, 9.42, 21.87], [0.68, 11.65, 22.72], [2.03, 7.19, 23.55], [4.76, 10.52, 2.01], [3.4, 8.32, 2.84], [4.76, 12.76, 3.72], [3.4, 10.54, 4.39], [4.76, 8.33, 5.22], [3.4, 12.79, 6.04], [4.76, 10.55, 6.74], [3.4, 8.33, 7.57], [4.77, 12.79, 8.38], [3.4, 10.58, 9.1], [4.79, 8.42, 9.84], [3.42, 12.8, 10.74], [4.77, 10.58, 11.39], [3.37, 11.68, 13.31], [4.72, 7.2, 14.07], [3.38, 9.45, 14.88], [4.74, 11.64, 15.62], [3.38, 7.22, 16.43], [4.75, 9.43, 17.19], [3.38, 11.64, 17.99], [4.74, 7.19, 18.8], [3.39, 9.43, 19.53], [4.74, 11.65, 20.35], [3.39, 7.2, 21.16], [4.75, 9.42, 21.87], [3.4, 11.65, 22.72], [4.75, 7.19, 23.55], [-2.12, 15.26, 12.34]]}, "run_times": ["search for forms and paths on the learned potential PET-MAD, 20 runs (107 to 129 atoms): 2 to 1,626 s each on 8 vCPUs (AMD EPYC, Intel Xeon).", "search for forms and paths on the learned potential PET-MAD, 2 runs (127 to 129 atoms): 1,276 to 7,979 s each on 16 vCPUs (AMD EPYC, Intel Xeon).", "force constants on the learned potential PET-MAD, from which DFT's optimiser starts, 16 runs (127 to 129 atoms): 37 to 244 s each on 8 vCPUs (AMD EPYC, Intel Xeon).", "r²SCAN relaxations of forms, paths and saddles in the DFT code, 21 runs (127 to 129 atoms): 13 to 146 s each on one H100.", "r²SCAN single point, with a search for lower electronic states, in the DFT code, 32 runs (107 to 129 atoms): 41 to 64 s each on one H100.", "PBEsol stresses of the perfect crystal, for its lattice, in the DFT code (1 atoms): 5 s on 16 vCPUs (AMD EPYC).", "PBEsol single point, with a search for lower electronic states, in the DFT code, 10 runs (127 to 129 atoms): 20 to 27 s each on one H100.", "RPBE stresses of the perfect crystal, for its lattice, in the DFT code (1 atoms): 5 s on 16 vCPUs (AMD EPYC).", "RPBE single point, with a search for lower electronic states, in the DFT code, 10 runs (127 to 129 atoms): 21 to 31 s each on one H100.", "r²SCAN single point, with a search for lower electronic states, in the DFT code, 2 runs (108 to 128 atoms): 49 to 52 s each on one H200.", "PBEsol single point, with a search for lower electronic states, in the DFT code (128 atoms): 22 s on one H200.", "RPBE single point, with a search for lower electronic states, in the DFT code (128 atoms): 20 s on one H200.", "r²SCAN relaxations of forms, paths and saddles in the DFT code, 6 runs (107 to 108 atoms): 356 to 1,026 s each on 8 vCPUs (AMD EPYC 9755, Intel Xeon).", "PBEsol single point, with a search for lower electronic states, in the DFT code, 5 runs (107 to 108 atoms): 145 to 291 s each on 8 vCPUs (AMD EPYC, Intel Xeon).", "RPBE single point, with a search for lower electronic states, in the DFT code, 5 runs (107 to 108 atoms): 153 to 405 s each on 8 vCPUs (AMD EPYC, AMD EPYC 9755, Intel Xeon)."]}